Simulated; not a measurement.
{"formula": "Bi2AsS2", "space_group": "C2/m", "property": "band gap under pressure", "method": {"name": "r²SCAN+rVV10, from cells of slightly less and more volume with the shape and atoms relaxed, at 0 K", "program": "dft", "known_error": "In our tests of r²SCAN on nine mostly stiff crystals without moments, the gap's dE/d ln V was on average 1.0 eV from the measured one and its dE/dP 7 meV per GPa, though a soft crystal's error per GPa can be many times that."}, "notes": ["Its molecules, chains or layers are only weakly bound to one another, so the modulus, and any slope per GPa, is rough.", "The remaining notes are on the crystal's structure and ground state.", "Without spin–orbit coupling, the gap in r²SCAN+rVV10 of a compound of Pb, Bi or Po can be far wider than the real one, as it is in PbTe and Bi₂Te₃.", "With spin–orbit coupling a gap in r²SCAN+rVV10 is usually too narrow, so it needn't be nearer the real one than the gap without."], "caution": "Some of these results are doubtful; see the notes after them.", "values": {"gap_slope_with_pressure_meV_per_GPa": -54.4, "gap_slope_with_log_volume_eV": 2.02, "least_direct_gap_slope_with_log_volume_eV": 1.75, "hydrostatic_bulk_modulus_GPa": 37.2}, "structure": {"cell": {"a": 10.841, "b": 4.057, "c": 12.699, "beta": 112.94}, "sites": [["Bi", "4i", 0.087, 0, 0.3975], ["Bi", "4i", 0.2736, 0, 0.8331], ["As", "4i", 0.1152, 0, 0.0088], ["S", "4i", 0.3317, 0, 0.4211], ["S", "4i", 0.4737, 0, 0.7634]], "relaxed_in": "r²SCAN+rVV10", "starting_structure": "a calculated one, made by putting other elements into a structure from the Materials Project or the Crystallography Open Database and relaxing it with the learned potential PET-OMat"}, "ground_state": {"method": "r²SCAN+rVV10", "program": "dft", "energy_above_hull_meV_per_atom": 15, "band_gap_eV": 0.45, "band_gap_with_spin_orbit_eV": 0.0, "magnetic_order": "none"}, "notes_on_the_results": {"notes": ["With 2% less and more volume (steps of 0.02 in ln V), and the shape and atoms relaxed, the pressure changes by +0.80 and −0.69 GPa, which is a bulk modulus of 37.2 GPa. Each 1% of volume changes a by 0.37%, b by 0.16% and c by 0.46%, and the angles too.", "The r²SCAN+rVV10 gap changes by −41 meV when squeezed and by +40 meV when stretched, so dE/d ln V is 2.02 eV and dE/dP is −54.4 meV per GPa.", "The least direct gap changes by −36 meV when squeezed and by +34 meV when stretched, so its dE/d ln V is 1.75 eV and its dE/dP is −47.1 meV per GPa.", "Spin–orbit coupling closes the gap in r²SCAN+rVV10, so these values, which leave it out, may be far off."]}, "run_times": {"this_property": ["r²SCAN+rVV10 relaxation in a fixed cell, 7 runs (10 atoms, 180 k-points): from 12 s (4 steps) to 22 s (6 steps) on 16 vCPUs (AMD EPYC), summing to 1.9 min.", "r²SCAN+rVV10 single point with band energies, 3 runs (10 atoms, 108 k-points, bands at 52 k-points): 6 to 8 s each on 16 vCPUs (AMD EPYC), summing to 21 s.", "Together these used 36 vCPU-minutes."]}}